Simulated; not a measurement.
{"formula": "Cs2Ce2NpS6", "space_group": "C2/m", "property": "band gap", "method": {"name": "HSE06, without phonons or spin–orbit coupling", "program": "dft", "known_error": "We have no test on such magnets, and in our tests on four magnetic dioxides of actinides HSE06 missed the measured gap by 0.3 eV on average."}, "notes": ["The least direct gap is taken within one spin.", "Spin–orbit coupling, which is left out, splits a partly filled f shell, and may change this gap markedly.", "Coordinates of k are in the reciprocal axes of the conventional cell.", "The remaining notes are on the crystal's structure and ground state.", "r²SCAN leaves the 4f electron of trivalent Ce at the Fermi level, which can make an insulator a metal. A partly filled 4f shell has several states in r²SCAN, and a calculation can end in one that is up to 0.1 eV per atom above the lowest.", "A partly filled 5f shell has several states in r²SCAN, and a calculation can end in one that is up to 0.1 eV per atom above the lowest, with another gap and another ranking of the magnetic orders.", "The ground state's moments on neptunium are the spins alone, without the orbital moments that spin–orbit coupling brings. The real moments on neptunium, and their order, may be quite different, or they may vanish.", "r²SCAN puts the filled 5f levels of neptunium too high and the empty ones too low, so the real gap may be much wider than r²SCAN's.", "r²SCAN+rVV10 can choose the wrong magnetic order, or give one to a crystal that really has none."], "caution": "The crystal's structure or ground state is in some doubt; see the notes after the results.", "structure": {"cell": {"a": 7.218, "b": 12.432, "c": 8.489, "beta": 106.76}, "sites": [["Cs", "4g", 0, 0.1704, 0], ["Ce", "4h", 0, 0.3341, 0.5], ["Np", "2c", 0, 0, 0.5], ["S", "4i", 0.2557, 0, 0.3197], ["S", "8j", 0.2203, 0.1607, 0.6798]], "relaxed_in": "r²SCAN+rVV10", "starting_structure": "a calculated one from the Alexandria database"}, "values": {"band_gap_eV": 2.37, "gap_type": "indirect, but nearly direct", "valence_top_at": "Γ", "conduction_bottom_at": "zone-boundary point k = (0.5, 0.5, −0.5)", "least_direct_gap_eV": 2.4, "least_direct_gap_at": "zone-boundary point k = (0.5, 0.5, −0.5)", "band_gap_with_spin_orbit_eV": null}, "ground_state": {"method": "r²SCAN+rVV10", "program": "dft", "energy_above_hull_meV_per_atom": 10, "band_gap_eV": 0.15, "band_gap_with_spin_orbit_eV": 0.1, "magnetic_order": "ferromagnetic", "kind_of_order_is_decided_in_this_method": false}, "notes_on_the_results": {"notes": ["Both edges belong to the majority spin.", "HSE06 with spin–orbit coupling isn't set up here for magnets. The change that the coupling makes in r²SCAN+rVV10 would leave a gap of 2.33 eV, but what it does to this partly filled shell there needn't hold in HSE06.", "The remaining notes are on the crystal's structure and ground state.", "The magnetic order is undecided, since the lowest states are too close to rank with confidence."]}, "run_times": {"this_property": ["HSE06 single point with band energies, 2 runs (11 atoms, 3×3×3 k-mesh, bands at 7 k-points, spin-polarised): 6.9 to 11 min each on 16 vCPUs (Intel Xeon).", "PBEsol+U single point, 2 runs (11 atoms, 8 k-points, spin-polarised): 22 to 85 s each on 4 vCPUs (Intel Xeon).", "PBEsol+U search for the lowest filling of the orbitals (11 atoms, 8 k-points, spin-polarised, light settings): 3.0 min on 4 vCPUs (Intel Xeon).", "Together these used 5.1 vCPU-hours."]}}